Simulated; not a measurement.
{"material": "amorphous SiO₂/largely crystalline HfO₂ with an oxide layer of 50% B and 50% Zr", "family": "dipole layers between amorphous silica and largely crystalline hafnia", "design": {"dopant": "B", "codopant": "Zr", "share": 50}, "added_cations_1e14_per_cm2": {"B": 3.63, "Zr": 3.63}, "method": "Learned potentials made this structure. NEP89 quenched the two films, and PET-MAD relaxed them, and then, with every mass set to 25 u, melted the middle of the stack at 5000 K, held it at 3200 K for 4.5 ps, cooled it to 1400 K in 9 ps and then to 100 K, and relaxed it. r²SCAN at 500 eV (PAW, Γ point, dipole correction) then relaxed it for up to 12 steps, towards 0.12 eV/Å. Atoms tagged 0 stayed where the potentials put them, and those tagged 2 moved as one body. The undoped stacks' and crystalline oxides' values were calculated beforehand in the DFT code, with the same PAW files. A threshold shift is the vacuum step of a blank, which is the same stack with a layer of HfO₂, less this stack's.", "check_against_measurements": "This method missed its check: for six elements, differences between mean shifts were 0.32 V off, where 0.25 was allowed and predicting no change gives 0.44. That supports a large change's direction, and not its size. The other quantities are unchecked. No measured shift was compared for B. No measured shift was compared for Zr.", "limits": "There is no silicon channel, gate metal or fixed charge, and the layer was put at the interface by hand. The potentials have no explicit long-range electrostatics. PET-MAD's energies favour large dipoles more than r²SCAN's do, so it probably exaggerates differences between layers. The slab's free faces can set its gap. The melt's height is fixed by an assumed volume for each oxide, which the added thickness mostly repeats.", "note": "This is one small glass. Its step scatters from glass to glass by 0.6 to 1.2 V, depending on the layer, so only the mean of many is a prediction. A state's shares are as the DFT code divides it among the atoms, and another division would give other shares.", "zero_of_the_shifts": "The blank only adds HfO₂ to HfO₂, which should shift nothing, yet its vacuum step lies 0.26 ± 0.05 V from that of the stack with no layer, for an unknown cause. So the zero of these shifts is unsure by about that much, and those from the blank were mostly more negative than the measured ones. This layer's mean shift is negative from the blank and positive from the stack with no layer, so the calculation doesn't show which way it moves a threshold.", "threshold_shift_of_all_cells_V": {"mean": -0.126, "standard_error": 0.064, "cells": 127, "mean_from_the_stack_with_no_layer": 0.138}, "r2SCAN": {"vacuum_step_hafnia_less_silica_eV": -0.761, "slab_gap_eV": 4.024, "highest_filled_state_shares": {"O": 0.95, "Si": 0.0, "Hf": 0.05, "B": 0.0, "Zr": 0.0}, "lowest_empty_state_shares": {"O": 0.29, "Si": 0.02, "Hf": 0.02, "B": 0.05, "Zr": 0.62}, "threshold_shift_V": -0.865, "largest_force_left_eV_per_angstrom": 0.109, "dopants": {"B": {"effective_coordination_number": 2.99, "oxygen_bond_angstrom": 1.385, "share_of_its_oxygens_on_Si": 0.18, "share_of_its_oxygens_on_Hf": 0.55}, "Zr": {"effective_coordination_number": 4.54, "oxygen_bond_angstrom": 2.018, "share_of_its_oxygens_on_Si": 0.56, "share_of_its_oxygens_on_Hf": 0.39}}, "Si_O_Si_bridges": 41, "oxygens_on_one_Si": 14, "O_O_bonds": 0}, "structure_from_the_learned_potentials": {"cell_angstrom": [10.5, 10.5, 29.0], "elements": "O Si O O O O O O O O O O O Si Si Si O O Si Si O O O O Si Si O Si Si O Si O Si O O O O Si O Si Si O O O Si O O O O O Si O O O O O O O Si O Si O Si O O Si Si Si Si O O O O Hf O O O Hf O O O Hf O O Hf O O Hf Hf O O Hf O O O O Hf O O O O Hf Hf O Hf O Hf Hf O Hf O O O Hf O O Hf O O Hf O O O Hf Hf O Hf O O O O Hf Hf O O Hf O O O O O Hf O O O O B O O Zr O B O Zr O Zr Zr O O O B O O O B O", "tags": "1001100011101111001100100000111001101100011111010110100111100001110011001211212221112211222111111221212222212112122211212211211122122112211122211111111111111111111111", "positions_angstrom": [[8.976, 1.833, 17.871], [8.002, 7.991, 6.16], [7.133, 3.147, 7.531], [7.903, 6.554, 9.595], [0.735, 4.525, 9.693], [8.863, 3.274, 5.623], [6.727, 7.056, 5.773], [1.797, 2.548, 8.61], [9.82, 8.118, 12.636], [2.164, 7.864, 12.882], [1.376, 6.991, 10.487], [3.029, 1.208, 6.696], [8.218, 1.504, 15.085], [3.746, 2.643, 12.417], [8.936, 4.508, 13.188], [2.034, 8.238, 11.287], [7.755, 9.486, 5.498], [6.931, 1.698, 5.274], [4.56, 5.363, 11.688], [0.547, 2.894, 12.329], [6.109, 5.636, 7.906], [7.339, 0.576, 7.634], [8.097, 3.338, 12.51], [2.779, 5.827, 8.511], [5.842, 5.8, 6.319], [6.678, 1.872, 8.401], [9.803, 2.257, 8.079], [6.895, 0.259, 6.076], [4.658, 9.054, 9.634], [0.987, 9.479, 11.203], [8.542, 7.408, 13.406], [10.271, 7.116, 8.291], [10.006, 3.238, 6.76], [10.497, 4.435, 12.609], [4.34, 1.711, 11.254], [5.298, 10.439, 6.078], [5.71, 5.389, 10.54], [5.836, 1.046, 11.046], [10.113, 4.796, 7.206], [2.876, 5.554, 6.912], [8.895, 7.682, 8.949], [6.819, 1.887, 10.011], [3.935, 1.871, 13.952], [5.623, 10.069, 10.423], [9.893, 9.304, 11.432], [8.909, 4.404, 14.82], [8.03, 8.326, 7.744], [3.104, 5.215, 10.981], [1.516, 6.285, 6.327], [2.167, 2.831, 12.26], [1.901, 4.535, 16.099], [4.183, 9.732, 8.243], [4.621, 3.986, 12.568], [0.881, 2.665, 6.111], [4.234, 6.1, 6.188], [9.218, 8.756, 10.085], [0.071, 2.35, 10.814], [6.478, 0.956, 12.489], [1.957, 5.593, 9.894], [3.01, 3.944, 6.718], [10.464, 6.344, 6.867], [6.355, 4.455, 5.504], [4.367, 0.51, 7.281], [8.286, 5.954, 12.775], [10.4, 2.028, 13.526], [6.305, 6.319, 9.356], [2.219, 2.569, 7.03], [7.271, 3.165, 5.918], [0.394, 2.92, 9.331], [5.49, 7.715, 9.345], [9.401, 7.14, 5.861], [5.075, 1.674, 8.184], [7.458, 7.099, 19.949], [9.214, 9.992, 23.298], [7.484, 9.952, 19.859], [0.409, 0.563, 16.132], [5.714, 8.528, 21.905], [9.252, 5.603, 19.567], [2.214, 0.751, 21.718], [2.215, 3.276, 21.907], [7.465, 0.785, 23.674], [7.536, 8.452, 18.432], [1.536, 5.992, 15.419], [2.705, 4.705, 17.515], [7.463, 7.41, 22.195], [3.962, 6.036, 23.666], [5.561, 6.814, 17.938], [4.047, 3.036, 18.221], [2.214, 9.993, 23.3], [3.965, 8.844, 23.726], [9.212, 0.745, 21.715], [5.628, 0.375, 19.609], [7.602, 1.898, 20.116], [4.916, 7.644, 15.784], [5.773, 4.234, 18.149], [9.199, 9.513, 18.076], [7.38, 3.074, 18.522], [3.964, 0.786, 23.67], [2.214, 8.526, 21.907], [1.286, 8.929, 15.736], [5.715, 6.002, 21.713], [2.194, 5.7, 19.477], [3.964, 2.161, 22.199], [9.214, 3.271, 21.91], [5.714, 4.745, 23.295], [7.461, 3.595, 23.725], [3.963, 7.412, 22.196], [0.366, 8.3, 18.339], [7.463, 8.844, 23.721], [4.078, 8.228, 18.323], [4.01, 1.882, 20.081], [0.465, 3.592, 23.725], [3.857, 4.587, 19.764], [5.715, 9.994, 23.298], [9.216, 8.523, 21.907], [0.461, 6.034, 23.675], [9.271, 0.597, 19.53], [4.062, 7.162, 20.002], [9.218, 5.995, 21.714], [2.141, 0.871, 19.61], [2.208, 6.0, 21.716], [3.965, 3.595, 23.724], [7.502, 4.546, 19.987], [9.811, 2.18, 16.03], [0.464, 7.406, 22.2], [0.515, 4.71, 19.527], [5.708, 5.602, 19.624], [3.674, 9.89, 19.38], [0.465, 8.842, 23.726], [7.464, 6.036, 23.666], [4.409, 2.57, 16.22], [2.214, 4.744, 23.298], [7.463, 2.158, 22.2], [0.377, 7.222, 20.02], [2.817, 3.795, 14.933], [0.464, 2.158, 22.199], [5.714, 3.278, 21.904], [9.392, 7.165, 14.812], [2.202, 7.405, 18.071], [0.379, 1.824, 20.119], [5.717, 0.752, 21.718], [9.214, 4.743, 23.298], [0.462, 0.783, 23.67], [8.638, 4.518, 17.729], [7.183, 8.242, 13.536], [0.726, 9.926, 19.378], [1.382, 10.321, 15.623], [0.574, 3.683, 16.284], [9.132, 0.028, 12.025], [5.221, 8.118, 13.892], [4.737, 6.643, 12.671], [3.586, 0.45, 14.278], [7.267, 7.7, 16.535], [8.364, 5.816, 16.22], [2.461, 0.421, 15.016], [8.291, 1.461, 13.149], [0.93, 7.491, 14.392], [5.794, 1.737, 18.222], [2.429, 1.882, 18.0], [4.315, 9.932, 13.841], [3.726, 2.82, 15.158], [3.428, 8.684, 10.627], [5.752, 9.395, 18.123], [9.348, 6.929, 17.929], [6.017, 6.918, 16.463], [6.422, 5.693, 15.867]]}, "structure_after_r2SCAN": {"cell_angstrom": [10.5, 10.5, 29.0], "elements": "O Si O O O O O O O O O O O Si Si Si O O Si Si O O O O Si Si O Si Si O Si O Si O O O O Si O Si Si O O O Si O O O O O Si O O O O O O O Si O Si O Si O O Si Si Si Si O O O O Hf O O O Hf O O O Hf O O Hf O O Hf Hf O O Hf O O O O Hf O O O O Hf Hf O Hf O Hf Hf O Hf O O O Hf O O Hf O O Hf O O O Hf Hf O Hf O O O O Hf Hf O O Hf O O O O O Hf O O O O B O O Zr O B O Zr O Zr Zr O O O B O O O B O", "tags": "1001100011101111001100100000111001101100011111010110100111100001110011001211212221112211222111111221212222212112122211212211211122122112211122211111111111111111111111", "positions_angstrom": [[9.281, 1.509, 17.642], [8.002, 7.991, 6.16], [7.133, 3.147, 7.531], [7.906, 6.556, 9.597], [0.725, 4.51, 9.675], [8.863, 3.274, 5.623], [6.727, 7.056, 5.773], [1.797, 2.548, 8.61], [9.94, 8.142, 12.578], [2.251, 7.92, 12.837], [1.439, 6.975, 10.495], [3.029, 1.208, 6.696], [8.26, 1.585, 15.001], [3.79, 2.425, 12.256], [9.085, 4.46, 12.904], [2.085, 8.263, 11.242], [7.755, 9.486, 5.498], [6.931, 1.698, 5.274], [4.58, 5.193, 11.636], [0.625, 2.785, 12.226], [6.109, 5.636, 7.906], [7.339, 0.576, 7.634], [8.22, 3.3, 12.235], [2.779, 5.827, 8.511], [5.842, 5.8, 6.319], [6.678, 1.872, 8.401], [9.803, 2.257, 8.079], [6.895, 0.259, 6.076], [4.708, 9.03, 9.604], [1.04, 9.503, 11.114], [8.696, 7.319, 13.265], [10.271, 7.116, 8.291], [10.006, 3.238, 6.76], [10.659, 4.355, 12.416], [4.355, 1.498, 11.083], [5.298, 10.439, 6.078], [5.733, 5.311, 10.503], [5.9, 0.948, 10.978], [10.113, 4.796, 7.206], [2.876, 5.554, 6.912], [8.895, 7.682, 8.949], [6.859, 1.863, 9.996], [3.977, 1.595, 13.752], [5.79, 9.971, 10.337], [9.951, 9.327, 11.387], [9.062, 4.289, 14.521], [8.03, 8.326, 7.744], [3.107, 5.108, 10.957], [1.516, 6.285, 6.327], [2.225, 2.641, 12.119], [2.186, 4.388, 15.837], [4.183, 9.732, 8.243], [4.69, 3.753, 12.398], [0.881, 2.665, 6.111], [4.234, 6.1, 6.188], [9.234, 8.765, 10.068], [0.092, 2.25, 10.745], [6.49, 0.937, 12.446], [1.965, 5.558, 9.893], [3.01, 3.944, 6.718], [10.464, 6.344, 6.867], [6.355, 4.455, 5.504], [4.367, 0.51, 7.281], [8.489, 5.921, 12.504], [10.451, 1.998, 13.457], [6.316, 6.288, 9.356], [2.219, 2.569, 7.03], [7.271, 3.165, 5.918], [0.388, 2.906, 9.306], [5.462, 7.652, 9.323], [9.401, 7.14, 5.861], [5.075, 1.674, 8.184], [7.756, 6.734, 19.7], [9.507, 9.608, 22.998], [7.788, 9.599, 19.604], [0.536, 0.492, 15.767], [6.007, 8.145, 21.605], [9.56, 5.252, 19.285], [2.507, 0.368, 21.418], [2.508, 2.893, 21.606], [7.757, 0.402, 23.374], [7.808, 8.118, 18.211], [1.861, 5.872, 15.18], [3.009, 4.452, 17.239], [7.756, 7.026, 21.894], [4.255, 5.653, 23.366], [5.904, 6.496, 17.711], [4.323, 2.718, 17.945], [2.507, 9.61, 22.999], [4.258, 8.461, 23.426], [9.505, 0.362, 21.415], [5.928, 0.054, 19.319], [7.832, 1.53, 19.81], [4.998, 7.519, 15.792], [6.054, 3.914, 17.83], [9.464, 9.164, 17.798], [7.638, 2.699, 18.201], [4.257, 0.402, 23.369], [2.507, 8.143, 21.607], [1.313, 8.746, 15.796], [6.008, 5.619, 21.413], [2.489, 5.385, 19.189], [4.257, 1.778, 21.899], [9.507, 2.888, 21.61], [6.007, 4.362, 22.995], [7.754, 3.212, 23.424], [4.255, 7.029, 21.896], [0.63, 7.964, 18.004], [7.756, 8.46, 23.421], [4.349, 7.909, 18.01], [4.305, 1.537, 19.782], [0.758, 3.209, 23.424], [4.142, 4.234, 19.48], [6.008, 9.611, 22.998], [9.508, 8.14, 21.606], [0.754, 5.65, 23.374], [9.57, 0.248, 19.229], [4.348, 6.8, 19.7], [9.51, 5.612, 21.414], [2.438, 0.532, 19.306], [2.501, 5.617, 21.416], [4.258, 3.212, 23.424], [7.822, 4.188, 19.628], [9.974, 2.17, 15.812], [0.756, 7.023, 21.9], [0.808, 4.368, 19.189], [5.987, 5.242, 19.344], [3.936, 9.566, 19.044], [0.758, 8.459, 23.426], [7.756, 5.653, 23.366], [4.654, 2.29, 15.933], [2.506, 4.361, 22.998], [7.756, 1.775, 21.9], [0.632, 6.868, 19.71], [3.074, 3.609, 14.688], [0.757, 1.774, 21.898], [6.007, 2.895, 21.604], [9.551, 6.961, 14.643], [2.476, 7.07, 17.81], [0.67, 1.458, 19.827], [6.01, 0.369, 21.417], [9.507, 4.36, 22.998], [0.755, 0.4, 23.37], [8.881, 4.077, 17.258], [7.308, 8.097, 13.403], [1.038, 9.591, 18.999], [1.503, 10.14, 15.523], [0.818, 3.609, 15.992], [9.169, 0.037, 11.988], [5.382, 7.866, 13.862], [4.753, 6.43, 12.674], [3.763, 0.165, 14.143], [7.46, 7.489, 16.263], [8.475, 5.562, 15.966], [2.712, 0.005, 14.961], [8.302, 1.487, 13.069], [1.07, 7.383, 14.313], [6.055, 1.394, 17.898], [2.704, 1.577, 17.703], [4.55, 9.695, 13.683], [3.917, 2.578, 14.923], [3.486, 8.715, 10.615], [6.046, 9.062, 17.918], [9.558, 6.563, 17.629], [6.212, 6.718, 16.261], [6.516, 5.581, 15.459]]}, "run_times": ["melt and quench of 2 cells with the learned potential PET-MAD, 64 runs (166 atoms): 2,030 to 6,661 s each on 4 vCPUs (AMD EPYC, Intel Xeon).", "r²SCAN relaxation, 127 runs (166 atoms): 93 to 760 s each on 16 vCPUs (AMD EPYC, Intel Xeon).", "HSE06 single point, 4 runs (166 atoms): 392 to 608 s each on 16 vCPUs (AMD EPYC)."]}